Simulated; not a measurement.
{"formula": "CaMg2SbN", "space_group": "P4/mmm", "property": "refractive index and optical absorption", "method": {"name": "r²SCAN by independent particles, moved to HSE06's gap, without excitons, local fields, phonons or spin–orbit coupling", "program": "dft", "known_error": "In our tests on 54 crystals with direct gaps over 1.2 eV, it missed the refractive index measured below the gap by 3% on average, while Abbe numbers were about a quarter too high, and absorption near the edge was often only half the measured."}, "notes": ["If p, d or f levels of Sb form a band edge, spin–orbit coupling mixes them, which can shrink the spread between polarisations.", "The remaining notes are on the crystal's structure and ground state.", "The ground state's two gaps alone don't show whether spin–orbit coupling has inverted the bands.", "With spin–orbit coupling a gap in r²SCAN is usually too narrow, unless the bands are inverted, so it needn't be nearer the real one than the gap without."], "caution": "Some of these results are doubtful; see the notes after them.", "values": {"refractive_index_at_long_wavelengths": 3.44, "electronic_permittivity": 11.9, "refractive_index_at_589_nm": 3.37, "refractive_index_at_589_nm_by_polarisation": {"across c": 3.27, "along c": 3.59}, "birefringence_at_long_wavelengths": 0.102, "birefringence_at_589_nm": 0.317, "abbe_number": null, "onset_of_direct_absorption_at_1_per_μm_eV": 0.7, "onset_above_band_gap_eV": 0.02, "onset_of_direct_absorption_at_10_per_μm_eV": 1.53, "direct_absorption_at_589_nm_per_μm": 14, "efficiency_of_an_ideal_solar_cell_0.5_μm_thick_by_direct_absorption_percent": 22.1}, "structure": {"cell": {"a": 4.39, "c": 4.815}, "sites": [["Ca", "1a", 0, 0, 0], ["Mg", "2e", 0, 0.5, 0.5], ["Sb", "1c", 0.5, 0.5, 0], ["N", "1b", 0, 0, 0.5]], "relaxed_in": "r²SCAN", "starting_structure": "a calculated one from the Alexandria database"}, "ground_state": {"method": "r²SCAN", "program": "dft", "energy_above_hull_meV_per_atom": 85, "magnetic_order": "none"}, "notes_on_the_results": {"notes": ["Every transition is moved up by 0.19 eV, which makes the least direct gap 0.68 eV, as in HSE06. That is also its band gap.", "The transition across r²SCAN's least direct gap, at Γ, is allowed: its Kane energy 2|p|²/m is 3.64 eV, as a mean over polarisations (5.5 across c and 0.00 along c). That is summed over the 2 transitions within about 0.03 eV of the lowest. Another strong transition lies only 0.13 eV higher, and isn't counted.", "Some polarisation reaches 1 per μm at 0.69 eV, and at 0.82 eV all of them do, a spread of 0.14 eV. By axis, it is first reached at 0.69 eV across c and 0.82 eV along c.", "Up to 8 eV, the mean ε₂, smoothed by 0.1 eV, has peaks of 14 at 3.5 eV and 15 at 4.3 eV.", "Light of 589 nm lies above the direct gap, so the index there is the real part of a complex one, which we haven't tested and which can change fast with the wavelength. The mean index rises by 0.1983 from 656 to 486 nm, for an Abbe number of 12.0, which doesn't count, since the crystal absorbs at or near those wavelengths.", "Sunlight (AM1.5G) offers 61.1 mA/cm² above the band gap of 0.68 eV, of which a film 500 nm thick on a mirror, with no reflection at its front, absorbs 59.8. With only the radiative loss of a perfect absorber with that gap, a film's efficiency would be 22.1%.", "Spin–orbit coupling, which is left out, narrows the least direct gap by 0.20 eV, and may move the onsets by as much.", "The onsets share the error of HSE06's gap. In our tests on 27 semiconductors to which it gave under 1 eV, HSE06 missed the measured gap by 0.2 eV on average.", "The remaining notes are on the crystal's structure and ground state.", "In r²SCAN, a gap as narrow as this crystal's is often half the real one, or less."]}, "run_times": {"this_property": ["HSE06 single point with band energies (5 atoms, 216 k-points, bands at 2 k-points): 13 s on 16 vCPUs (AMD EPYC).", "r²SCAN single point with independent-particle optics (5 atoms, 320 k-points, 80-point k-mesh for the optics, 49 bands, k·p interpolation between the k-points): 26 s on 4 vCPUs (AMD EPYC).", "r²SCAN single point with independent-particle optics (5 atoms, 320 k-points, 1 k-point for the optics, 12 empty bands): 7 s on 4 vCPUs (AMD EPYC).", "Together these used 5.7 vCPU-minutes."]}}